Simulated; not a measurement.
{"formula": "GaTe", "space_group": "P-6m2", "property": "dielectric response", "method": {"name": "r²SCAN perturbation theory for the field, and r²SCAN+rVV10 finite displacements for the vibrations, at 0 K", "program": "dft", "known_error": "In our tests against measurements, in r²SCAN, electronic permittivities of main-group and closed-shell compounds were typically 4% too high (65 crystals), and static ones under 20 were 4% off (85, mostly measured at room temperature)."}, "notes": ["In our tests on crystals that have gaps under 1.5 eV and no Pb or Bi, the electronic permittivity was up to 40% off.", "The indices and the reflectance, at normal incidence, hold well below the gap and above the vibrations, and the polarisability is by Clausius and Mossotti's relation. A single permittivity is a mean over directions, and the single index and the reflectance follow from the mean electronic permittivity. The principal indices are listed lowest first, and the birefringence is their spread.", "Tensors have x along a and y in the plane of a and b, and a Born tensor is that of the atom at its site's listed position, with a row for each direction of the field. An element's sites are numbered in the structure's order.", "The listed frequencies are harmonic, at Γ and transverse, with each degenerate set given once. Stability away from Γ wasn't calculated.", "The static permittivity is for a cell that keeps its shape, so it leaves out any part from a piezoelectric strain.", "The values leave out spin–orbit coupling.", "The remaining notes are on the crystal's structure and ground state.", "Without spin–orbit coupling, a narrow gap in r²SCAN+rVV10 of a compound of Sb, Te, Hg or Tl can be too wide as well as too narrow."], "caution": "Some of these results are doubtful; see the notes after them.", "values": {"static_permittivity": 10.2, "electronic_permittivity": 8.55, "ionic_permittivity": 1.69, "refractive_index": 2.92, "principal_refractive_indices": [2.654, 3.051, 3.051], "birefringence": 0.397, "reflectance_below_the_gap": 0.24, "electronic_polarisability_Å3_per_formula_unit": 10.4, "static_permittivity_tensor": [[11.7, 0, 0], [0, 11.7, 0], [0, 0, 7.35]], "electronic_permittivity_tensor": [[9.31, 0, 0], [0, 9.31, 0], [0, 0, 7.04]], "born_charges_e": [{"site": "Ga1", "mean": 1.64, "tensor": [[2.07, 0, 0], [0, 2.07, 0], [0, 0, 0.78]]}, {"site": "Ga2", "mean": 1.66, "tensor": [[2.09, 0, 0], [0, 2.09, 0], [0, 0, 0.82]]}, {"site": "Te1", "mean": -1.64, "tensor": [[-2.07, 0, 0], [0, -2.07, 0], [0, 0, -0.78]]}, {"site": "Te2", "mean": -1.67, "tensor": [[-2.1, 0, 0], [0, -2.1, 0], [0, 0, -0.82]]}], "infrared_active_frequencies_cm-1": [17, 30, 181, 182, 197, 201], "permittivity_that_each_adds": [0.01, 0.0, 1.19, 0.38, 0.1, 0.0], "other_optical_frequencies_cm-1": [45, 47, 98, 103, 175, 176, 287, 287], "highest_polar_longitudinal_frequency_cm-1": 203}, "measured": ["Measured on GaTe (C2/m): electronic permittivity 6.2.", "Measured on GaTe (C2/m): highest zone-centre phonon 284 cm⁻¹ (Raman scattering).", "Measured on GaTe (monoclinic layered, C2/m): highest zone-centre phonon 280 cm⁻¹ (300 K, Raman spectroscopy).", "Measured on GaTe (C2/m): static permittivity 10.6 (in the basal plane).", "Measured on GaTe (monoclinic, C2/m): static permittivity 9.66 (in the basal plane)."], "structure": {"cell": {"a": 4.071, "c": 16.916}, "sites": [["Ga", "2g", 0, 0, 0.0717], ["Ga", "2h", "1/3", "2/3", 0.4283], ["Te", "2g", 0, 0, 0.354], ["Te", "2i", "2/3", "1/3", 0.1461]], "relaxed_in": "r²SCAN+rVV10", "starting_structure": "a calculated one from the Alexandria database"}, "ground_state": {"method": "r²SCAN+rVV10", "program": "dft", "energy_above_hull_meV_per_atom": 0, "magnetic_order": "none"}, "notes_on_the_results": {"notes": ["The least direct gap is only 1.10 eV in r²SCAN+rVV10, whose gaps are usually too narrow, so the electronic permittivity and the figures that grow with it may be too large. In our tests r²SCAN's ε∞ was 7% above measurement in GaAs, but 29% in Cu₂O, whose band edge has d states.", "Of the 1.69 that the ions add to the mean permittivity, 1.19 comes from the vibration at 181 cm⁻¹ (kinetic energy 65% Ga and 35% Te) and 0.38 from that at 182 cm⁻¹ (64% Ga and 36% Te). The polar vibrations' mean frequency, weighted by what each adds and taken over inverse squares, is 182 cm⁻¹. That leaves out those under 181 cm⁻¹, which together add only 0.01.", "The lowest optical vibration's kinetic energy is 64% Te and 36% Ga, and the highest one's 94% Ga.", "The lowest frequency is too near zero to tell whether the crystal would distort, since for such a vibration a real one under 20 cm⁻¹ can't be told from an imaginary one."]}, "run_times": {"this_property": ["r²SCAN+rVV10 finite-difference Γ-point phonons with their ground state (8 atoms, 128 k-points): 26 s on 16 vCPUs (AMD EPYC).", "r²SCAN DFPT permittivity and Born charges with their ground state (8 atoms, 128 k-points, 432-point k-mesh for the density and further k-points of its own for the field's response): 83 s on 16 vCPUs (Intel Xeon).", "Together these used 29 vCPU-minutes."]}}